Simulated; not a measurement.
{"formula": "CaSi2B2O8", "space_group": "P-1", "property": "lattice thermal conductivity", "of": {"temperature_K": 300}, "method": {"name": "the phonons' Boltzmann equation with three-phonon, four-phonon and isotope scattering, and wave-like tunnelling between branches, on forces from r²SCAN", "program": "The DFT code, phono3py 4.13 and FourPhonon 1.3, with our own scripts for the force constants", "known_error": "In our test of r²SCAN near 300 K on 44 crystals that are bonded in three dimensions, it lay typically 13% above single crystals' measured values and 50% above polycrystals', and one in ten was off by a factor of 2."}, "notes": ["The crystal is taken as perfectly ordered, and any mixing of its elements on one kind of site, as in a solid solution, would usually lower the conductivity, and greatly if their masses differ widely.", "The conductivity is a mean over directions, for the perfect lattice as it is at 0 K, whether or not that survives to this temperature.", "The force constants were fitted to the forces in 142 randomly displaced supercells, with Born charges found by perturbation theory with r²SCAN.", "The strongest bonds set the cubic forces' share, which says little of a loosely held atom.", "The carriers' medians are weighted by the heat that each mode carries, and that of the free path needn't be the product of the other two. These medians follow whichever modes still carry the heat, so more scattering can raise them.", "Branches are counted from the lowest at each wavevector.", "The phonons' mesh has 245 wavevectors, and a listed mode's share of the heat is that of all its equivalent wavevectors together. The modes nearest Γ also stand for the longer waves that the mesh misses, so their shares, and those of the lowest frequencies, depend on the mesh.", "Tunnelling between branches is in the conductivity, and is left out of the shares of the heat and of the medians.", "Wavevectors q are in the reciprocal axes of the conventional cell.", "The remaining notes are on the crystal's structure and ground state.", "The gap in r²SCAN is typically 20 to 30% too narrow, by our tests."], "structure": {"cell": {"a": 5.65, "b": 5.676, "c": 7.011, "alpha": 104.13, "beta": 90.91, "gamma": 95.82}, "sites": [["Ca", "2i", 0.0822, 0.3171, 0.2211], ["Si", "2i", 0.3152, 0.8254, 0.5109], ["Si", "2i", 0.4344, 0.9054, 0.1564], ["B", "2i", 0.0576, 0.2036, 0.7691], ["B", "2i", 0.3829, 0.5268, 0.7759], ["O", "2i", 0.0406, 0.7621, 0.4113], ["O", "2i", 0.1295, 0.8798, 0.109], ["O", "2i", 0.1906, 0.4353, 0.8792], ["O", "2i", 0.2422, 0.0202, 0.7376], ["O", "2i", 0.3014, 0.5797, 0.6021], ["O", "2i", 0.3873, 0.074, 0.3947], ["O", "2i", 0.4276, 0.6434, 0.2571], ["O", "2i", 0.4897, 0.2103, 0.0829]], "relaxed_in": "r²SCAN", "starting_structure": "a calculated one from the Materials Cloud three-dimensional crystals database, as copied in the data set Massive Atomic Diversity"}, "values": {"conductivity_W_per_m_K": 4.1, "conductivity_by_axis_W_per_m_K": {"a": 4.5, "b": 4.1, "c": 3.9}, "principal_conductivities_W_per_m_K": [3.6, 4.2, 4.5], "isotopically_pure_conductivity_W_per_m_K": 4.2, "conductivity_in_100_nm_grains_W_per_m_K": 3.5, "conductivity_by_axis_within_one_100_nm_grain_W_per_m_K": {"a": 3.8, "b": 3.5, "c": 3.3}, "frequency_below_which_heat_is_carried_in_100_nm_grains_cm-1": {"50%": 145, "90%": 483}, "percent_of_heat_by_the_lowest_three_branches_in_100_nm_grains": 49, "lattice_thermal_diffusivity_mm2_per_s": 1.5, "isochoric_heat_capacity_MJ_per_m3_K": 2.81, "heat_carriers": {"median_free_path_nm": 11, "median_speed_km_per_s": 4.6, "median_lifetime_ps": 2.2, "percent_of_heat_capacity_that_carries_half_the_heat": 0.71}, "frequency_below_which_heat_is_carried_cm-1": {"50%": 118, "90%": 434}, "percent_of_heat_by_frequency_cm-1": {"0 to 100": 46, "100 to 200": 28, "200 to 300": 9, "300 to 400": 6, "400 to 500": 4, "500 to 600": 2, "600 to 700": 2, "over 700": 4}, "percent_of_heat_by_branch": {"1": 14, "2": 24, "3": 20, "4": 7, "5": 7, "6": 2, "7 to 78": 27}, "modes_that_carry_the_most_heat": [{"branch": 3, "at": "q = (1/7, 0, 0)", "equivalent_wavevectors": 2, "frequency_cm-1": 82, "speed_km_per_s": 9.7, "lifetime_ps": 6.4, "percent_of_heat": 4.9}, {"branch": 2, "at": "q = (0, 0, 1/5)", "equivalent_wavevectors": 2, "frequency_cm-1": 56, "speed_km_per_s": 5.8, "lifetime_ps": 14, "percent_of_heat": 4.6}, {"branch": 2, "at": "q = (0, 1/7, −1/5)", "equivalent_wavevectors": 2, "frequency_cm-1": 69, "speed_km_per_s": 5.6, "lifetime_ps": 14, "percent_of_heat": 3.9}, {"branch": 2, "at": "q = (1/7, 0, 0)", "equivalent_wavevectors": 2, "frequency_cm-1": 55, "speed_km_per_s": 6.4, "lifetime_ps": 11, "percent_of_heat": 3.7}, {"branch": 2, "at": "q = (0, 1/7, 0)", "equivalent_wavevectors": 2, "frequency_cm-1": 57, "speed_km_per_s": 6.4, "lifetime_ps": 10, "percent_of_heat": 3.4}, {"branch": 1, "at": "q = (1/7, 0, 0)", "equivalent_wavevectors": 2, "frequency_cm-1": 47, "speed_km_per_s": 5.3, "lifetime_ps": 11, "percent_of_heat": 2.7}, {"branch": 3, "at": "q = (0, 0, 1/5)", "equivalent_wavevectors": 2, "frequency_cm-1": 86, "speed_km_per_s": 7.6, "lifetime_ps": 4.7, "percent_of_heat": 2.6}, {"branch": 1, "at": "q = (0, 1/7, 0)", "equivalent_wavevectors": 2, "frequency_cm-1": 43, "speed_km_per_s": 5.0, "lifetime_ps": 9.3, "percent_of_heat": 2.0}], "heat_capacity_weighted_anharmonic_linewidth_percent_of_frequency": 2.8, "cubic_forces_at_classical_thermal_displacements_percent_of_harmonic": 10, "four_phonon_percent_of_heat_carrying_phonons_scattering": 7, "tunnelling_percent_of_conductivity": 22}, "ground_state": {"method": "r²SCAN", "program": "dft", "energy_above_hull_meV_per_atom": 159, "magnetic_order": "none"}, "notes_on_the_results": {"notes": ["The direction of the lowest principal value lies 28° from the normal to a and b.", "The conductivity would be 7% higher without four-phonon scattering, and unchanged in the relaxation-time approximation.", "Our own correction for the longest sound waves, which phono3py's mesh samples poorly, gives 14% of the conductivity.", "The grains' walls are taken to scatter every phonon. The conductivity in grains includes 0.90 W/(m K) of tunnelling, which was calculated again with the walls' scattering added to the modes' widths. The values by axis within one grain include tunnelling.", "Tunnelling isn't calculated again for the mean values without four-phonon scattering and with one isotope of each element, but is held at 0.90 W/(m K).", "By the fitted force constants, the lowest optical mode at Γ is 98 cm⁻¹, moving the atoms mostly along c, with 81% of its kinetic energy on Ca and 13% on O; and the lowest mode of the waves that double the cell, at q = (1/2, 0, 0), is 87 cm⁻¹, moving the atoms mostly along c, with 98% of its kinetic energy on Ca. A mode can be low because its atoms are heavy, so these shares needn't show which atom is held most loosely.", "A separate calculation of its harmonic spectrum, by frozen waves, found no imaginary mode at its own wavevectors.", "The remaining notes are on the crystal's structure and ground state.", "The crystal lies 159 meV per atom above another structure of this formula, a measured one (COD 9011472) in space group Pnma."]}, "run_times": {"this_property": ["Drawing of randomly displaced supercells: 6 s on 4 vCPUs (AMD EPYC).", "r²SCAN single point, 140 runs: from 4 s (78 atoms, 6 k-points) to 38 s (130 atoms, 9 k-points) on 16 vCPUs, summing to 28 min.", "r²SCAN single point, 6 runs (78 atoms, 4 k-points): 12 to 16 s each on 4 vCPUs (AMD EPYC), summing to 90 s.", "r²SCAN DFPT permittivity and Born charges with their ground state (26 atoms, 48 k-points, further k-points of its own for the field's response): 11 s on 16 vCPUs (AMD EPYC).", "phono3py and FourPhonon, phonon Boltzmann transport with three-phonon scattering and randomly sampled four-phonon processes, after a fit of force constants to given forces (26 atoms, 245 three-phonon q-points): 22 min on 16 vCPUs (AMD EPYC).", "Together these used 13 vCPU-hours."]}}